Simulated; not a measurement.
{"material": "I4₁md NbP(001) on Fm-3m Pt(111)", "family": "joints between two conductors", "design": {"substrate": "Pt", "film": "NbP", "fit": 1}, "method": "One abrupt interface between two stoichiometric slabs in vacuum, at 0 K, with the film strained to the substrate. Indices are on the axes of each space group's standard setting. Each crystal was relaxed beforehand in r²SCAN+rVV10 in VASP. The learned potential PET-MAD ranked its faces and endings, and with D3 chose the arrangement, and but for magnetic metals and some other magnets set the film's thinning and inner displacements and each slab's far face, which DFT holds as they are. On earlier builds of our DFT code (PAW, 480 eV, dipole correction), r²SCAN+rVV10 first relaxed up to 6 Å on each side of the interface, and the same atoms of each slab alone, for up to three pairs of endings. The reported pair is the one that then had the highest work of separation less the cost of its two cuts, which is the potential's less what the bare slabs gain in DFT. The (001) of NbP is cut with its metal outermost. Wherever its bare slab's outer plane isn't yet wholly of P, the method starts that slab again with its outer bilayer slid and turned over, so that each Nb lies over an atom of P in the next bilayer, and each P over one of Nb. The film is then joined to the substrate again. PET-MAD, with D3, tries 48 placings of the two relaxed slabs as rigid bodies, and r²SCAN+rVV10 relaxes the best. That cell ends 0.57 J/m² above the first, so the first is reported. In the reported joined cell, NbP's outer plane is still wholly of Nb. The other bare slab is the search's own, and may not be its lowest.", "check_against_measurements": {"summary": "The works were compared with published values for 30 pairs. The 6 pairs of solid elements, whose values rest on estimated surface energies, were 0.27 J/m² off (root mean square), but the 24 of a metal on a carbide, nitride or boride, mostly measured as liquid drops and then raised by 28% (the median by which the solid metals' calculated surface energies exceed their liquids' measured surface tensions), were 1.3 J/m² too high on average, and their differences hardly beat predicting none (1.15 against 1.26 J/m²). The work functions of 41 faces, nearly all of elements, were 0.31 eV off, and 0.11 eV too low on average. Works between other compounds, and the distance, are unchecked. About a fifth of the library was added after this comparison: most of its magnets, ordered alloys and semimetals, every crystal of over 24 atoms, and those with Pr, Nd or a noble gas.", "properties": {"work of separation": {"bar": "missed, with an error in a change of 1.18 J/m², against a bar of 0.45 and 1.44 for predicting no change", "least_change_taken_as_resolved": "1.45 J/m²"}, "contact potential": {"bar": "missed, with an error in a change of 0.41 eV, against a bar of 0.30 and 0.82 for predicting no change", "least_change_taken_as_resolved": "0.45 eV"}}}, "warnings": ["Nothing tests how far the two crystals would react in time, or whether this interface could be grown. Other faces, endings or oxygen contents can give very different values."], "caution": "Some of these results are doubtful; see the notes after them.", "substrate": {"formula": "Pt", "space_group": "Fm-3m", "lattice_lengths_A": [3.935, 3.935, 3.935], "face": "(111)", "cells_in_the_ending": 1, "outer_planes_before_relaxing": "Pt, Pt at 2.3 Å", "bare_work_function_eV": 5.85}, "film": {"formula": "NbP", "space_group": "I4_1md", "lattice_lengths_A": [3.334, 3.334, 11.399], "face": "(001)", "cells_in_the_ending": 1, "outer_planes_before_relaxing": "Nb, P at 0.9 Å, Nb at 2.8 Å", "on_the_relaxed_bare_face": "each element's outermost atom lies at a depth of 0.0 Å for P and 0.8 Å for Nb", "note": "The lattice lengths are the unstrained crystal's, and the bare levels the strained film's.", "bare_work_function_eV": 4.58}, "fit": "3 cells of NbP(001) on 5 of Pt(111), with [1-10] along [1-21], in 33.5 Å² and 60 atoms; the film is strained by +2.2% and −1.6% in the plane and −0.1% along its normal", "values": {"work_of_separation_J_per_m2": 4.03, "shortest_distance_across_A": 2.58, "contact_potential_eV": -1.26}, "standard_errors": {}, "definitions": {"work_of_separation_J_per_m2": "The energy to part the interface into two relaxed slabs, with the film still strained.", "shortest_distance_across_A": "The shortest distance between an atom of the substrate and one of the film.", "contact_potential_eV": "The film's work function less the substrate's, on the bare faces that join."}, "search": ["the learned potential PET-MAD, with D3's dispersion, relaxed 32 placings, and has a work of separation of 5.46 J/m² for this one, against its own bare slabs", "NbP ends, before relaxing and in one cell of its face, in Nb, P at 0.9 Å, Nb at 2.8 Å"], "other_endings": [], "bonding": "shortest distance across 2.58 Å (Nb–Pt, the film's atom first); contacts within 1.17 times their covalent radii and 0.7 Å of both atoms' shortest: Nb–Pt 26.8 per nm² at 2.58–3.07 Å", "structure": {"cell_A": [[0.0, 4.82, 0.0], [-6.957, -2.41, 0.0], [0.0, 0.0, 40.32]], "symbols": "Pt Pt Pt Pt Pt Pt Pt Pt Pt Pt Pt Pt Pt Pt Pt Pt Pt Pt Pt Pt Pt Pt Pt Pt Pt Pt Pt Pt Pt Pt P Nb P Nb P Nb P Nb P Nb P Nb P Nb P Nb P Nb P Nb P Nb P Nb P Nb P Nb P Nb", "substrate_atoms": 30, "positions_from_the_learned_potential_A": [[-4.17, 0.81, 7.22], [-5.56, 1.61, 9.51], [-2.78, -0.0, 11.76], [-4.17, 0.81, 14.01], [-5.56, 1.59, 16.3], [-5.51, -0.03, 18.65], [-1.39, 0.81, 7.22], [-2.78, 1.61, 9.51], [-0.0, -0.0, 11.76], [-1.39, 0.79, 14.02], [-2.76, 1.59, 16.31], [-2.8, -0.04, 18.66], [-2.78, 3.22, 7.22], [-4.17, -0.8, 9.51], [-1.39, 2.41, 11.76], [-2.78, 3.21, 14.01], [-4.16, -0.81, 16.28], [-4.16, 2.4, 18.64], [-5.56, -1.6, 7.22], [-6.96, -0.8, 9.51], [-4.17, 2.41, 11.76], [-5.56, -1.61, 14.01], [-6.94, -0.85, 16.29], [-0.04, 4.68, 18.66], [-6.96, 0.81, 7.22], [-1.39, 4.02, 9.51], [-5.57, -0.0, 11.76], [-6.95, 0.79, 14.02], [-1.38, 3.97, 16.29], [-1.33, 2.28, 18.67], [-1.84, 1.17, 33.1], [-1.83, 3.58, 32.22], [-0.68, -0.04, 30.29], [-0.68, 2.37, 29.32], [-1.84, 3.58, 27.44], [-1.84, 1.17, 26.5], [-3.0, -0.04, 24.59], [-3.0, 2.37, 23.67], [-1.83, 1.19, 21.79], [-1.83, 3.61, 20.85], [-6.47, 1.17, 33.1], [-6.47, -1.24, 32.22], [-5.31, -0.04, 30.29], [-5.31, 2.37, 29.32], [-6.47, -1.24, 27.44], [-6.47, 1.17, 26.5], [-0.68, 2.38, 24.6], [-0.67, -0.03, 23.67], [-6.46, 1.2, 21.77], [-6.5, -1.2, 20.82], [-4.16, -1.24, 33.1], [-4.15, 1.17, 32.22], [-3.0, 2.37, 30.29], [-3.0, -0.04, 29.32], [-4.16, 1.17, 27.44], [-4.16, -1.24, 26.5], [-5.32, 2.37, 24.6], [-5.32, -0.04, 23.66], [-4.17, -1.3, 21.77], [-4.13, 1.09, 20.85]], "relaxed_positions_A": [[-4.17, 0.81, 7.22], [-5.56, 1.61, 9.51], [-2.78, 0.0, 11.76], [-4.17, 0.77, 14.0], [-5.57, 1.56, 16.29], [-5.53, -0.04, 18.63], [-1.39, 0.81, 7.22], [-2.78, 1.61, 9.51], [0.0, 0.0, 11.76], [-1.39, 0.76, 14.0], [-2.78, 1.56, 16.28], [-2.81, -0.04, 18.61], [-2.78, 3.22, 7.22], [-4.17, -0.8, 9.51], [-1.39, 2.41, 11.76], [-2.78, 3.18, 13.99], [-4.18, -0.85, 16.26], [-4.16, 2.39, 18.6], [-5.56, -1.6, 7.22], [-6.96, -0.8, 9.51], [-4.17, 2.41, 11.76], [-5.56, -1.65, 14.0], [-6.95, -0.87, 16.27], [-0.04, 4.7, 18.62], [-6.96, 0.81, 7.22], [-1.39, 4.02, 9.51], [-5.57, 0.0, 11.76], [-6.95, 0.76, 14.01], [-1.4, 3.96, 16.26], [-1.34, 2.29, 18.61], [-1.85, 1.15, 33.16], [-1.85, 3.56, 32.28], [-0.69, -0.06, 30.35], [-0.69, 2.35, 29.38], [-1.85, 3.56, 27.5], [-1.85, 1.15, 26.55], [-3.01, -0.06, 24.65], [-3.01, 2.35, 23.71], [-1.85, 1.16, 21.8], [-1.86, 3.57, 20.82], [-6.49, 1.15, 33.16], [-6.49, -1.26, 32.28], [-5.33, -0.06, 30.35], [-5.33, 2.35, 29.38], [-6.49, -1.26, 27.5], [-6.49, 1.15, 26.55], [-0.69, 2.35, 24.65], [-0.69, -0.05, 23.71], [-6.49, 1.17, 21.8], [-6.51, -1.24, 20.82], [-4.17, -1.26, 33.16], [-4.17, 1.15, 32.28], [-3.01, 2.35, 30.35], [-3.01, -0.06, 29.38], [-4.17, 1.15, 27.5], [-4.17, -1.26, 26.55], [-5.33, 2.35, 24.66], [-5.33, -0.06, 23.71], [-4.18, -1.32, 21.8], [-4.16, 1.08, 20.83]], "largest_force_eV_per_A": 0.034}, "notes_on_the_results": {"warnings": ["Alone, the slab of NbP has rearranged, moving an atom of Nb by 2.0 Å. Its bare levels are that slab's, and the work is measured against it.", "The new slab is one more start, and not a search of the face's reconstructions, and the second joined cell is one more placing. A lower joined cell would have a higher work, and could have another line-up and dipole. The comparison with measurements had each search's own bare slabs and joined cell, so it doesn't test a work that is found this way."]}, "run_times": ["structure search with the learned potential PET-MAD and D3 (60 atoms): 109 s on 16 vCPUs (AMD EPYC).", "r²SCAN+rVV10 relaxation of a slab in our DFT code, 3 runs (30 to 60 atoms): 34 to 93 s each on 16 vCPUs (AMD EPYC, Intel Xeon).", "r²SCAN+rVV10 single point of a slab in our DFT code, 3 runs (30 to 60 atoms): 52 to 280 s each on 16 vCPUs (AMD EPYC, Intel Xeon).", "r²SCAN+rVV10 single point of a slab in our DFT code, 2 runs (60 atoms): 223 to 366 s each on 16 vCPUs (AMD EPYC, Intel Xeon).", "r²SCAN+rVV10 single point of a slab in our DFT code, 3 runs (30 atoms): 48 to 89 s each on 8 vCPUs (AMD EPYC).", "r²SCAN+rVV10 relaxation of a slab in our DFT code (30 atoms): 76 s on 8 vCPUs (Intel Xeon).", "search of a film's placings with the learned potential PET-MAD and D3 (60 atoms): 38 s on 16 vCPUs (Intel Xeon).", "r²SCAN+rVV10 relaxation of a slab in our DFT code (60 atoms): 304 s on 16 vCPUs (Intel Xeon)."]}